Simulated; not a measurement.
{"material": "amorphous Ta₅₉Ga₂₉Hf₁₂ oxide", "family": "optical oxide films and glasses", "design": {"base": "Ta", "second": "Hf", "second_percent": 12, "third": "Ga", "third_percent": 29, "fourth": null, "fourth_percent": 0}, "nominal_atomic_percent": {"Ga": 9.21, "Hf": 3.81, "O": 68.25, "Ta": 18.73}, "method": "One cell of this glass, which learned potentials quenched from the melt and DFT then relaxed. One cell's values scatter about the glass's. Springs kept the hot anions from pairing. So fast a quench leaves more disorder than a real glass has, and the composition may really crystallise or unmix. VASP then calculated the cells in r²SCAN+rVV10 at one k-point, without spin. A cell counts as relaxed if no force is over 0.15 eV/Å. A learned potential proposes how the ions follow a strain or a field, and directions in which it slides are pinned. That can leave one cell's modulus a fifth too high. The moduli are Voigt's averages, an upper bound. Neighbours are counted within 1.32 times the cation's usual distance to its three nearest anions, and their means are over the cations. The mean bond length averages each kind of bond's median. The formation energy is from the elements' crystals and molecules, whose runs had their own cutoff and k-meshes, with no correction. The electrons' responses are plain r²SCAN's. The spectrum is of independent electrons on a finer mesh, with the empty bands raised by HSE06's shift. Tauc's line is fitted where α is 30,000 to 200,000 per cm, and no gap is given where it ends well below the cells' lowest transitions. The index is at 633 nm, from ε∞ in a finite field, with that spectrum's dispersion.", "check_against_measurements": {"summary": "Against measurements on dense films and bulk glasses of oxides and oxynitrides, this method's mean error, and its root-mean-square error in a change, were: density 1% low and 5% (45 cases); Young's modulus 18% low and 21% (29 cases); index 1% high and 3% (34 cases); dielectric constant κ 3% low and 37% (76 cases); Tauc gap 13% low and 23% (31 cases, and 1 with no value). Over amorphous materials of all sorts, they were 1% high and 2% for 50 bond lengths, and 1% high and 13% for 53 coordination numbers. No formation energy or thermal conductivity was compared.", "properties": {"density": {"bar": "met", "least_change_taken_as_resolved": "12%"}, "Young's modulus": {"bar": "missed, with an error in a change of 21% (23% among films), against a bar of 11% and 64% for predicting no change", "least_change_taken_as_resolved": "26%"}, "refractive index": {"bar": "missed, with an error in a change of 4.1% among films, against a bar of 3.5% and 19% for predicting no change", "least_change_taken_as_resolved": "7%"}, "dielectric constant κ": {"bar": "missed, with an error in a change of 37% (45% among films), against a bar of 15% and 90% for predicting no change", "least_change_taken_as_resolved": "57%"}, "Tauc gap": {"bar": "missed, with an error in a change of 23%, against a bar of 9% and 39% for predicting no change", "least_change_taken_as_resolved": "26%"}, "mean bond length": {"bar": "missed, with an error in a change of 2.7% among films, against a bar of 2% and 22% for predicting no change", "least_change_taken_as_resolved": "4%"}, "mean coordination number": {"bar": "missed, with an error in a change of 13% (15% among films), against a bar of 10% and 69% for predicting no change", "least_change_taken_as_resolved": "17%"}}}, "atoms_in_the_cell": {"Ga": 9, "Hf": 4, "O": 69, "Ta": 19}, "density_g_per_cm3": 7.187, "youngs_modulus_gpa": 94.621, "mean_coordination": 5.375, "mean_bond_length_angstrom": 1.961, "formation_energy_ev_per_atom": -2.865, "bulk_modulus_gpa": 70.816, "shear_modulus_gpa": 37.039, "failures": [], "structure_from_the_learned_potential": {"cubic_cell_side_angstrom": 11.238, "positions_angstrom": {"Ga": [[10.35, 5.593, 10.887], [1.902, 11.042, 0.385], [4.702, 7.607, 4.965], [10.563, 0.692, 9.554], [0.051, 8.787, 1.726], [9.196, 10.393, 3.602], [1.532, 2.369, 5.791], [11.231, 6.799, 6.636], [3.785, 4.292, 5.064]], "Hf": [[0.343, 0.808, 3.43], [5.605, 7.458, 10.711], [0.343, 10.395, 6.769], [0.495, 8.558, 9.596]], "O": [[4.122, 8.614, 3.437], [5.551, 8.116, 1.453], [9.402, 0.963, 3.989], [5.212, 7.121, 8.656], [6.015, 10.487, 0.741], [0.105, 7.086, 10.903], [10.682, 10.41, 2.469], [1.54, 7.899, 2.471], [4.407, 3.194, 3.629], [2.658, 5.037, 10.068], [7.211, 2.689, 7.968], [3.132, 10.316, 8.046], [9.236, 4.151, 3.707], [4.594, 9.172, 9.979], [1.949, 4.152, 4.208], [7.354, 2.394, 5.189], [4.533, 1.488, 7.892], [0.741, 5.413, 7.699], [0.691, 9.595, 0.146], [10.002, 2.357, 8.905], [3.165, 5.933, 2.186], [3.142, 9.751, 1.086], [5.503, 5.486, 11.074], [1.788, 0.921, 1.859], [7.814, 3.736, 10.258], [3.599, 7.078, 0.112], [11.078, 3.94, 11.022], [7.679, 8.592, 7.416], [1.559, 0.927, 7.004], [2.252, 3.72, 1.156], [3.603, 6.107, 4.678], [7.516, 7.44, 10.118], [9.812, 8.293, 9.049], [0.455, 8.466, 7.266], [9.573, 5.472, 9.153], [9.024, 5.509, 0.98], [7.66, 10.118, 2.692], [11.128, 2.3, 5.09], [6.142, 6.64, 5.984], [0.508, 10.64, 8.906], [2.132, 2.719, 8.893], [4.681, 3.433, 0.607], [8.262, 6.539, 3.992], [7.038, 0.288, 6.804], [2.7, 3.534, 6.513], [9.681, 10.838, 6.995], [0.493, 10.651, 4.864], [0.531, 1.151, 10.892], [5.846, 1.631, 10.397], [6.364, 8.602, 4.406], [4.782, 1.17, 5.358], [5.331, 3.951, 6.215], [9.006, 9.108, 4.898], [3.28, 0.409, 10.343], [3.578, 5.697, 7.43], [9.278, 3.654, 6.6], [2.224, 1.378, 4.339], [4.926, 0.001, 2.901], [0.19, 5.425, 2.523], [9.323, 6.823, 6.619], [8.945, 11.089, 9.528], [10.928, 2.454, 2.297], [7.358, 5.43, 8.048], [2.249, 7.79, 8.974], [4.003, 8.402, 6.437], [0.67, 6.629, 4.973], [6.488, 10.534, 9.117], [5.097, 4.102, 8.865], [9.961, 7.719, 2.331]], "Ta": [[8.503, 7.093, 8.579], [7.914, 7.713, 5.366], [3.31, 8.074, 1.767], [2.883, 0.996, 8.466], [8.081, 10.461, 7.974], [5.298, 11.04, 10.438], [0.72, 2.706, 0.824], [5.539, 5.498, 7.441], [5.962, 3.527, 10.394], [1.695, 5.853, 3.626], [9.593, 5.909, 2.661], [9.232, 2.759, 4.879], [2.301, 4.579, 8.244], [3.76, 8.538, 8.263], [5.917, 9.613, 2.647], [3.558, 5.009, 0.5], [8.803, 3.673, 8.488], [3.999, 1.416, 3.743], [6.15, 1.965, 6.578]]}}, "structure_relaxed_by_dft": {"cubic_cell_side_angstrom": 11.077, "positions_angstrom": {"Ga": [[9.93, 5.702, 10.8], [2.056, 10.919, 0.469], [4.57, 7.577, 4.894], [10.496, 0.904, 9.488], [0.012, 8.538, 1.54], [9.166, 10.107, 3.442], [1.52, 2.535, 5.687], [11.012, 6.62, 6.608], [3.783, 4.223, 4.878]], "Hf": [[0.454, 0.719, 3.439], [5.565, 7.506, 10.644], [0.606, 10.23, 6.674], [0.344, 8.61, 9.452]], "O": [[3.986, 8.666, 3.455], [5.432, 7.703, 1.682], [9.319, 0.842, 3.883], [5.221, 7.041, 8.594], [6.056, 9.727, 0.48], [10.761, 7.338, 10.932], [10.658, 10.235, 2.33], [1.494, 7.704, 2.449], [4.274, 3.139, 3.406], [2.544, 4.989, 10.02], [7.003, 2.711, 7.901], [2.694, 10.013, 7.835], [9.101, 4.008, 3.558], [4.401, 9.058, 9.645], [1.833, 4.048, 4.223], [7.235, 2.293, 5.051], [4.522, 1.221, 7.763], [0.729, 5.211, 7.591], [0.859, 9.526, 0.133], [9.952, 2.51, 8.771], [3.148, 5.793, 2.172], [3.317, 9.565, 1.028], [5.488, 5.426, 10.842], [2.187, 0.775, 2.08], [7.744, 3.769, 10.117], [3.598, 6.995, 0.094], [10.836, 4.131, 10.897], [7.408, 8.428, 7.244], [1.508, 1.039, 6.899], [2.341, 3.592, 1.169], [3.462, 6.056, 4.618], [7.498, 7.326, 10.158], [9.396, 8.616, 8.797], [0.398, 8.295, 7.244], [9.437, 5.584, 8.979], [8.657, 5.535, 1.057], [7.624, 9.877, 2.521], [10.954, 2.183, 5.069], [5.939, 6.565, 5.864], [0.495, 10.623, 8.854], [2.147, 2.638, 8.811], [4.719, 3.322, 0.515], [8.031, 6.359, 4.018], [7.087, 0.226, 6.739], [2.803, 3.561, 6.469], [9.739, 10.721, 6.895], [0.63, 10.313, 4.764], [0.646, 1.259, 10.883], [5.915, 1.495, 10.317], [6.259, 8.566, 4.351], [4.772, 1.105, 5.089], [5.277, 3.897, 6.054], [8.896, 8.971, 4.853], [3.312, 0.376, 10.184], [3.455, 5.926, 7.428], [9.087, 3.616, 6.437], [2.237, 1.37, 4.41], [5.025, 0.078, 2.587], [0.145, 5.284, 2.391], [9.137, 6.715, 6.58], [8.84, 0.119, 9.455], [10.923, 2.378, 2.334], [7.177, 5.406, 7.961], [2.007, 7.602, 9.054], [3.866, 8.397, 6.342], [0.492, 6.475, 4.883], [6.511, 10.261, 8.943], [4.775, 4.022, 8.683], [9.798, 7.646, 2.503]], "Ta": [[8.222, 7.094, 8.467], [7.744, 7.644, 5.338], [3.289, 7.916, 1.805], [2.814, 0.846, 8.324], [8.257, 10.26, 7.949], [5.324, 10.766, 10.218], [0.681, 2.903, 0.811], [5.376, 5.392, 7.297], [5.91, 3.41, 10.1], [1.581, 5.758, 3.562], [9.357, 5.83, 2.712], [9.088, 2.62, 4.735], [2.322, 4.479, 8.2], [3.55, 8.134, 8.143], [5.864, 9.432, 2.56], [3.635, 4.951, 0.486], [8.643, 3.709, 8.294], [3.853, 1.356, 3.432], [6.048, 1.731, 6.414]]}}, "run_times": ["melt and quench on the learned potential PET-MAD-S 1.6 (with VASP's single points, to correct its pressure), 5 runs (98 to 101 atoms): 4,827 to 8,355 s each on 4 vCPUs (Intel Xeon).", "r²SCAN+rVV10 relaxation in VASP, 6 runs (98 to 101 atoms): 719 to 5,386 s each on 16 vCPUs (AMD EPYC, Intel Xeon).", "r²SCAN response to a field in VASP, 4 runs (98 to 101 atoms): 1,887 to 3,033 s each on 16 vCPUs (AMD EPYC, Intel Xeon).", "r²SCAN response to a field in VASP (again, by damped steps, as the Born charges had missed their sum rule) (101 atoms): 4,627 s on 16 vCPUs (AMD EPYC).", "r²SCAN+rVV10 force constants in VASP, 4 runs (98 to 101 atoms): 1,134 to 1,720 s each on 16 vCPUs (AMD EPYC, Intel Xeon).", "r²SCAN+rVV10 elastic constants in VASP, 6 runs (98 to 101 atoms): 1,831 to 3,025 s each on 16 vCPUs (AMD EPYC, Intel Xeon).", "HSE06 levels in VASP, 4 runs (98 to 101 atoms): 294 to 476 s each on 16 vCPUs (AMD EPYC, Intel Xeon).", "r²SCAN optical spectrum in VASP, 4 runs (98 to 101 atoms): 563 to 952 s each on 16 vCPUs (AMD EPYC, Intel Xeon).", "melt and quench on the learned potential PET-MAD-S 1.6 (100 atoms): 7,880 s on 4 vCPUs (AMD EPYC)."]}